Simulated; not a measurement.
{"formula": "Cs2Ni2Mo3O12", "space_group": "P2_13", "property": "magnetic ground state among collinear orders", "method": {"name": "r²SCAN+U (U = 2.4 eV on Ni and 2.7 eV on Mo)", "program": "dft", "known_error": "On oxides and halides with a U in our tests, it told rightly whether a magnet has a net moment or is an antiferromagnet in 158 of 184, missed measured ordered moments by 0.3 μB on average, and gave an order to 10 of 11 that really have none. Its competing phases and elements may have used any of our builds. Put on one zero, their energies agreed within 0.13 meV per atom in nine of ten, but about one magnetic run in fifty ended in another state."}, "notes": ["The moments are spins alone, and a site's is that within a sphere whose radius is about 0.4 of its atom's shortest bond.", "A label such as Ni1 counts that element's sites, in the structure's order.", "In our tests on oxides of divalent Mn or Ni, the gap in r²SCAN with a U was mostly too narrow, by up to 1.8 eV."], "caution": "Some of these results are doubtful; see the notes after them.", "structure": {"cell": {"a": 10.776}, "sites": [["Cs", "4a", 0.0702, 0.0702, 0.0702], ["Cs", "4a", 0.2918, 0.2918, 0.2918], ["Ni", "4a", 0.5876, 0.5876, 0.5876], ["Ni", "4a", 0.8627, 0.8627, 0.8627], ["Mo", "12b", 0.0529, 0.7226, 0.1268], ["O", "12b", 0.0056, 0.5674, 0.1457], ["O", "12b", 0.0122, 0.9628, 0.7977], ["O", "12b", 0.0259, 0.8023, 0.2681], ["O", "12b", 0.08, 0.2102, 0.7351]], "relaxed_in": "r²SCAN+U (U = 2.4 eV on Ni and 2.7 eV on Mo)", "starting_structure": "a calculated one from the Materials Project"}, "values": {"magnetic_order": "antiferromagnetic", "kind_of_order_is_decided_in_this_method": false, "net_moment_μB_per_formula_unit": 0.0, "site_moments_μB": {"Ni1": [1.72, -1.72], "Ni2": [1.72, -1.72]}, "list_of_orders": [{"order": "the ground state's order (spins opposed in all of the Ni1–Ni2 pairs at 5.14 Å and 1/3 at 5.45 Å)", "energy_meV_per_magnetic_atom": -1.4}, {"order": "spins opposed in half of the Ni1–Ni2 pairs at 5.14 Å and half at 5.45 Å", "energy_meV_per_magnetic_atom": -1.3}, {"order": "spins opposed in none of the Ni1–Ni2 pairs at 5.14 Å and 1/3 at 5.45 Å", "energy_meV_per_magnetic_atom": -1.3}, {"order": "spins opposed in none of the Ni1–Ni2 pairs at 5.14 Å and 2/3 at 5.45 Å", "energy_meV_per_magnetic_atom": -1.3}, {"order": "parallel spins", "energy_meV_per_magnetic_atom": 0}]}, "ground_state": {"method": "r²SCAN+U", "program": "dft", "energy_above_hull_meV_per_atom": 0}, "notes_on_the_results": {"notes": ["By their coarse meshes of k-points, the list's energies can be several meV off.", "The magnetic order is undecided, since the lowest states are too close to rank with confidence. One of them has a net moment of 1.0 μB per formula unit, and the values are for another. Spins are opposed in all of the Ni1–Ni2 pairs at 5.14 Å and in 1/3 at 5.45 Å. The spins form alternating (100) layers, 2.4 to 3.0 Å apart.", "This is the lowest state found from 24 collinear starts. The list's distances and energies, per Ni, are from rougher runs with fewer k-points, on the structure relaxed from parallel spins. With the full k-points, and relaxed only where that promised a gain, this state lies 1.4 meV per Ni below parallel spins. Relaxing this order promised next to no gain, so its structure is the one to which the parallel start relaxed. In the rougher runs, an opposed order at −1.0 meV per Ni has a gap in r²SCAN+U that is 0.14 eV wider than parallel spins'. The list leaves out further states, from −1.3 up."]}}